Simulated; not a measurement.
{"formula": "BaMoF6", "space_group": "R-3", "property": "lattice thermal conductivity", "of": {"temperature_K": 300}, "method": {"name": "harmonic phonons by finite displacements in r²SCAN+U", "program": "Our DFT code for the forces and phonopy 4.13 for the interpolation, with our own scripts for the force constants and sums", "known_error": "In our tests of r²SCAN, 11 of 136 crystals with a measured structure had an imaginary mode, and in 7 crystals whose lowest mode was at 20i to 73i cm⁻¹, VASP's lay within 9 cm⁻¹ of it."}, "notes": ["Wavevectors q are in the reciprocal axes of the conventional cell.", "The remaining notes are on the crystal's structure and ground state.", "The gap in r²SCAN+U may be too narrow, but a U on Mo or W can also open a gap in a crystal that is really a metal.", "r²SCAN+U can choose the wrong magnetic order, or give one to a crystal that really has none."], "caution": "Some of these results are doubtful; see the notes after them.", "values": {"conductivity_W_per_m_K": null}, "structure": {"cell": {"a": 5.494, "c": 16.28}, "sites": [["Ba", "3a", 0, 0, 0], ["Mo", "3b", 0, 0, 0.5], ["F", "18f", -0.0393, 0.2625, 0.5733]], "relaxed_in": "r²SCAN+U (U = 2.7 eV on Mo)", "starting_structure": "a guess, made by putting other elements into another crystal's structure, and relaxing or resizing it with learned potentials"}, "ground_state": {"method": "r²SCAN+U", "program": "our DFT code", "energy_above_hull_meV_per_atom": 55, "magnetic_order": "ferromagnetic", "kind_of_order_is_decided_in_this_method": false}, "notes_on_the_results": {"notes": ["No conductivity was calculated, since the Boltzmann equation needs every phonon to be real.", "There are imaginary modes at 3 of the 4 wavevectors that were calculated. The lowest calculated mode is 53i cm⁻¹ at q = (1/2, 0, 1/2). It has 61% of its kinetic energy on F and 39% on Ba. F moves furthest. So the crystal would distort at 0 K, unless zero-point motion prevents it. Heat can make such a structure stable, which harmonic phonons can't show.", "The remaining notes are on the crystal's structure and ground state.", "The crystal lies 55 meV per atom above another structure of this formula, one built by analogy with a form of BaCrF₆, in space group R-3m.", "The magnetic order is undecided, since the lowest states are too close to rank with confidence.", "The gap depends on the order: in r²SCAN+U and on the same k-points, another state, with opposed spins and no net moment, has a gap that is 0.11 eV wider."]}, "run_times": {"this_property": ["Our DFT code, r²SCAN+U single point (8 atoms, 200 k-points, spin-polarised): 21 s on 4 vCPUs (AMD EPYC).", "Our DFT code, r²SCAN+U single point, 42 runs (spin-polarised): from 18 s (8 atoms, 200 k-points) to 2.4 min (16 atoms, 100 k-points) on 16 vCPUs, summing to 28 min.", "Our DFT code, PBEsol+U single point, 5 runs (8 atoms, spin-polarised): from 4 s (3×3×3 k-mesh, light settings) to 13 s (6×6×6 k-mesh) on 4 vCPUs (AMD EPYC), summing to 34 s.", "Our DFT code, PBEsol+U search for the lowest filling of the orbitals, 2 runs (8 atoms, spin-polarised, light settings): 3 s (16 k-points) and 17 s (25 k-points) on 4 vCPUs (AMD EPYC).", "Our DFT code, PBEsol+U relaxation, 2 runs (8 atoms, spin-polarised): 11 s (4×4×4 k-mesh, 2 steps) and 21 s (81 k-points, 11 steps) on 4 vCPUs (AMD EPYC).", "Our DFT code, PBEsol+U single point with band energies, 2 runs (8 atoms, 6×6×6 k-mesh, spin-polarised): 18 s (bands at 33 k-points) and 26 s (bands at 81 k-points) on 4 vCPUs (AMD EPYC).", "Our DFT code, PBEsol+U DFPT permittivity and Born charges with their ground state (8 atoms, 98 k-points, further k-points of its own for the field's response, spin-polarised): 26 s on 16 vCPUs (AMD EPYC).", "phonopy, phonon spectrum and thermal properties from given force constants (8 atoms): 3 s on 4 vCPUs (Intel Xeon).", "phonopy, phonon density of states from given force constants (8 atoms): 2 s on 4 vCPUs (Intel Xeon).", "Together these used 7.9 vCPU-hours."]}}